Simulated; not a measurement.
{"material": "A free film of cubic (Fm-3m) ZrO2 with (110) faces, 8 layers of cations thick, at its crystal's own lattice, with 3 × (H2O taken up) on each face of the cell", "series": ["A free film of cubic (Fm-3m) ZrO2 with (110) faces, 8 layers of cations thick, at its crystal's own lattice, with both faces ended alike. What changes is the ending.", "A free film of ZrO2 with faces that come from the fluorite cube's {110}, 8 layers of cations thick, at its crystal's own lattice, with 3 × (H2O taken up) on each face of the cell. What changes is the phase and its face.", "A free film of a compound in the phase cubic (Fm-3m) with (110) faces, 8 layers of cations thick, at its crystal's own lattice, with 3 × (H2O taken up) on each face of the cell. What changes is the compound.", "A free film of cubic (Fm-3m) ZrO2 with (110) faces, 8 layers of cations thick, at its crystal's own lattice, with n × (H2O taken up) on each face of the cell. What changes is the number n."], "method": "Plane-wave PAW DFT in VASP 6.6.1, with static nuclei and a 600 eV cutoff, on a neutral periodic film of Zr16O38H12 with 14 Å of vacuum and a dipole correction. It was cut from the crystal's r²SCAN+rVV10 structure (indexed on a cell of 5.080, 5.080 and 5.080 Å at 90.0°, 90.0° and 90.0°), with a face of 5.080 × 7.184 Å at 90.0°. Energies are on a 2×1 k-mesh that is shifted off Γ. Levels are on a 2×2 one with Γ, which can miss a band's edge, and so are HSE06's energies, as differences from r²SCAN+rVV10's. One-shot HSE06 is HSE06's energy and levels on r²SCAN+rVV10's orbitals, without self-consistency. There is no vibrational energy, substrate or electrode. The learned potential PET-MAD, with an electrostatic term of ours, relaxed 633 arrangements of a face on 1 cut of the crystal, with the inside held, and then 95 whole films. It also relaxed 1 start made from the forms that like films take at another thickness or strain, in a smaller cell or in a like compound. This film comes from such a start. With steps from PET-MAD, r²SCAN+rVV10 relaxed 6 structures, and this is the lowest. The others ended +0.52, +0.52, +0.59, +0.61 and +1.38 eV from it. One that only DFT keeps may have little or no barrier against leaving its phase. No larger cell was searched, and no other phase unless this film or a like one fell into it. Every atom was free, with no symmetry. The other functionals' values are single points on that structure and on its crystal's. By our own marks, a film keeps its phase if at most a twentieth of its middle layers' bonds break, as few are new, and as vectors they lie within 0.11 Å of the crystal's on average. A bond that moves by over 1.2 Å counts as broken.", "known_errors": ["r²SCAN+rVV10's adsorption energies of water, with no vibrations, against 10 heats measured on oxides' powders: 39% off on average (our mark is 25%), and 10 are too large in size; the changes between them are 59% off (mark 50%), and 26 of 33 go the right way. This missed our marks.", "r²SCAN+rVV10's adsorption energies of water and ammonia, with no vibrations, against 6 from thermal desorption off single faces of TiO2 and MgO: 24% off on average (our mark is 25%), and 5 are too large in size; the changes between them are 40% off (mark 50%), and 6 of 6 go the right way. This met our marks.", "r²SCAN+rVV10's surface energies with water, against 7 measured on powders: 62% off on average (our mark is 25%), and 0 are too large in size; the changes between them are 92% off (mark 50%), and 13 of 17 go the right way. This missed our marks.", "The crystals' ionisation energies in HSE06, one-shot or self-consistent, against 9 from photoemission on oxides and GaN: 7% off on average (our mark is 10%), and 3 are too large in size; the changes between them are 71% off (mark 50%), and 24 of 27 go the right way. This missed our marks.", "A search with twice the effort, from another seed, found a lower form, by over 0.02 J/m², in 3 of 34 films with an ending or moved ions that keep their phase. The largest gain was 0.09 J/m², or 8% of their mean surface energy.", "The records give the forms so found, but a film with no such start may have missed as much.", "With hydrogen on the faces, the levels depend on which of several nearly tied arrangements is lowest. In 33 of our first 94 watered films with several forms, those within 0.1 eV of each other differed by over 0.5 eV in the vacuum's step, and by up to 1.9 eV, or 30% of an ionisation energy.", "In PBEsol, Quantum ESPRESSO's energies for each area differ from VASP's by 1.1% on average, in 82 of our bare films.", "On average over the 319 of our bare ZrO2 films that had both, one-shot HSE06 differs from self-consistent HSE06 by 0.2% in the energy for each area, +0.05 eV (+0.6%) in the ionisation energy and +0.12 eV (+2.4%) in the gap."], "doubts": ["Some of these results are doubtful; see the notes after them."], "thickness_at_the_crystal's_density_nm": 1.44, "r²SCAN+rVV10_phase": "Of the 96 bonds that its middle has as cut, it has broken 12, and it has made 0 new. As vectors they lie 0.57 Å from the crystal's. The coordination there is 6.7. So it has left its phase, as it was cut. Of the compound's crystals that we calculated, each turned and strained to fit, the nearest to its middle is polar orthorhombic (Pca2₁), with the atoms a root-mean-square 0.06 Å off, and the next is non-polar orthorhombic (Pbcn), at 0.35 Å.", "energies": {"about": "The film's energy over that of its crystal and the gases, for the area of its two faces, so it's their mean. The cell takes up 6 H2O, as free molecules at 0 K.", "excess_energy_J_per_m2": {"r²SCAN+rVV10": -0.566, "r²SCAN": -0.663, "PBEsol": -0.632, "LDA": -0.811, "one-shot HSE06": -0.578}, "the_compound's_usual_phase": "monoclinic (P2₁/c)", "the_film's_energy_over_that_phase's_crystal_and_the_gases_meV_per_cation": {"r²SCAN+rVV10": -22.9, "r²SCAN": -21.0, "PBEsol": -36.8, "LDA": -136.1, "one-shot HSE06": 9.8}, "its_own_crystal's_part_of_that_meV_per_cation": {"r²SCAN+rVV10": 138.1, "r²SCAN": 167.6, "PBEsol": 143.3, "LDA": 94.9, "one-shot HSE06": 174.4}, "coverage": "8.22 × (H2O taken up) per nm²", "energy_of_the_change_from_the_bare_film_eV": {"for": "each (H2O taken up)", "r²SCAN+rVV10": -1.604, "r²SCAN": -1.47, "PBEsol": -1.388, "LDA": -1.734, "one-shot HSE06": -1.328, "methods_agree_on_the_sign": "yes"}}, "r²SCAN+rVV10_stress": {"about": "The film's stress beyond its crystal's, as the mean of its two faces. It's positive where a face would shrink, and x is along the cell's first axis.", "excess_stress_N_per_m": {"xx": -1.92, "yy": -5.06, "xy": -0.09}}, "levels_eV": {"the_top's_vacuum_over_the_bottom's": {"r²SCAN+rVV10": 1.25, "r²SCAN": 1.26, "PBEsol": 1.21, "LDA": 1.23}, "about_the_edges": "Against the vacuum beside each face. The film's own edges are its last filled and first empty levels, wherever in the film they lie.", "the_film's_own_edges": {"r²SCAN+rVV10": {"top": {"ionisation_energy": 7.18, "electron_affinity": 2.64}, "bottom": {"ionisation_energy": 5.92, "electron_affinity": 1.38}, "gap": 4.54}, "one-shot HSE06": {"top": {"ionisation_energy": 7.93, "electron_affinity": 2.18}, "bottom": {"ionisation_energy": 6.67, "electron_affinity": 0.92}, "gap": 5.75}}}, "r²SCAN+rVV10_structure": {"about": "Coordinations are Hoppe's effective ones, with their weighted bond lengths. An anion's charge is Bader's, with its hydrogens'. A face's anions are those down to 1.2 Å under its outer layer of cations.", "space_group_within_0.05_A": "P1", "its_cut_leaves_two_like_faces": true, "the_crystal": {"coordination": 8.0, "bond_A": 2.2, "bader_charge_e": 2.71, "anions": ["8 O on 4 cations at 2.20 Å, -1.36 e"]}, "layers_of_cations_from_the_top": {"coordination": [6.1, 6.5, 6.7, 6.7, 6.7, 6.7, 6.6, 6.7], "bond_A": [2.104, 2.126, 2.137, 2.136, 2.138, 2.14, 2.132, 2.136], "bader_charge_e": [2.69, 2.68, 2.68, 2.68, 2.68, 2.68, 2.68, 2.7]}, "spacings_between_them_A": [1.658, 2.032, 1.653, 2.033, 1.655, 2.021, 1.667], "their_changes_from_the_crystal's_percent": [-7.7, 13.2, -8.0, 13.2, -7.8, 12.5, -7.2], "each_face's_anions_and_any_foreign_ones_inside": {"top": ["3 O on 3 cations at 2.08 Å, -1.32 e", "2 OH on 1 cation at 2.02 Å, -0.67 e", "1 OH on 2 cations at 2.20 Å, -0.70 e", "1 OH on 3 cations at 2.27 Å, -0.71 e", "1 OH2 on 0 cations, +0.01 e"], "bottom": ["3 O on 3 cations at 2.09 Å, -1.31 e", "2 OH on 1 cation at 2.11 Å, -0.69 e", "1 OH on 2 cations at 2.19 Å, -0.70 e", "1 OH on 3 cations at 2.28 Å, -0.69 e", "1 OH2 on 1 cation at 2.25 Å, -0.02 e"]}, "cell_A": [[5.08, 0.0, 0.0], [0.0, 7.184, 0.0], [0.0, 0.0, 32.0]], "fractional_positions": {"H": "0.8377 0.8816 0.7805; 0.3377 0.1975 0.7792; 0.7955 0.0913 0.7757; 0.5550 0.5609 0.7727; 0.1127 0.9799 0.7363; 0.9001 0.4345 0.7318; 0.3787 0.3046 0.2723; 0.6022 0.7648 0.2681; 0.5750 0.0820 0.2448; 0.8130 0.2308 0.2394; 0.1943 0.0935 0.2235; 0.9943 0.5046 0.2195", "O": "0.9338 0.9990 0.7800; 0.4727 0.2521 0.7620; 0.6072 0.6722 0.7578; 0.2291 0.9707 0.7111; 0.8768 0.3522 0.7082; 0.7206 0.9915 0.6958; 0.3511 0.4914 0.6850; 0.8518 0.6904 0.6665; 0.2555 0.1925 0.6431; 0.3355 0.8064 0.6385; 0.7536 0.2318 0.6382; 0.2532 0.4876 0.5932; 0.8407 0.8983 0.5925; 0.7545 0.5171 0.5882; 0.3460 0.0128 0.5661; 0.8533 0.2169 0.5501; 0.2476 0.7166 0.5273; 0.3585 0.3378 0.5238; 0.7463 0.7377 0.5226; 0.2453 0.0124 0.4780; 0.8576 0.4119 0.4769; 0.7476 0.0335 0.4735; 0.3540 0.5336 0.4504; 0.8518 0.7379 0.4351; 0.2515 0.2348 0.4122; 0.3519 0.8582 0.4084; 0.7504 0.2579 0.4078; 0.2508 0.5261 0.3633; 0.8526 0.9339 0.3608; 0.7508 0.5572 0.3587; 0.3596 0.0596 0.3339; 0.8713 0.2580 0.3204; 0.2235 0.7586 0.3029; 0.3810 0.4009 0.2938; 0.7335 0.7745 0.2898; 0.2818 0.0788 0.2499; 0.9107 0.4499 0.2434; 0.7755 0.0945 0.2426", "Zr": "0.5111 0.7449 0.6992; 0.4942 0.2245 0.6990; 0.9915 0.9696 0.6489; 0.0121 0.4527 0.6456; 0.5045 0.2568 0.5860; 0.4928 0.7424 0.5816; 0.9957 0.4849 0.5341; 0.9965 0.9702 0.5302; 0.4972 0.7800 0.4705; 0.4944 0.2639 0.4666; 0.9925 0.0063 0.4186; 0.0004 0.4912 0.4151; 0.5072 0.2990 0.3557; 0.4902 0.7847 0.3517; 0.9972 0.5248 0.3043; 0.0111 0.0089 0.2989"}}, "notes_on_the_results": {"doubts": ["This film has left the phase that it was cut from, so its values are those of the lowest form that was found, and its energy for each area isn't that phase's surface energy. ", "Some of its molecules are on no cation, and can turn at little cost, so its levels and the vacuum's step are those of just one of many nearly tied arrangements.", "The bare film leaves this phase, so the energy of the change from it includes that, and is only rough. "]}, "run_times": ["a crystal's r²SCAN+rVV10 relaxation in VASP, with steps from PET-MAD, 2 runs (12 atoms): 330 to 446 s each on 8 vCPUs (Intel Xeon).", "a search of the faces with the learned potential PET-MAD, 5 runs (48 to 66 atoms): 288 to 921 s each on 16 vCPUs (AMD EPYC, Intel Xeon).", "a film's r²SCAN+rVV10 relaxation in VASP, with steps from PET-MAD, 14 runs (48 to 66 atoms): 250 to 2,146 s each on 16 vCPUs (AMD EPYC, Intel Xeon).", "relaxations with the learned potential PET-MAD, 3 runs (48 to 66 atoms): 48 to 96 s each on 8 vCPUs (AMD EPYC, Intel Xeon).", "a film's single points in VASP, in r²SCAN+rVV10, r²SCAN, PBEsol and the LDA, with Bader's charges by critic2, 2 runs (48 to 66 atoms): 466 to 809 s each on 16 vCPUs (Intel Xeon).", "a film's one-shot HSE06 single point in VASP, after one in r²SCAN+rVV10, 2 runs (48 to 66 atoms): 606 to 1,051 s each on 16 vCPUs (AMD EPYC).", "a crystal's single points in VASP, in r²SCAN+rVV10, r²SCAN, PBEsol and the LDA, with Bader's charges by critic2, 2 runs (12 atoms): 159 to 314 s each on 8 vCPUs (AMD EPYC).", "a crystal's one-shot HSE06 single point in VASP, after one in r²SCAN+rVV10, 3 runs (12 atoms): 183 to 197 s each on 8 vCPUs (AMD EPYC).", "a crystal's r²SCAN+rVV10 relaxation in VASP, with steps from PET-MAD, 10 runs (12 to 24 atoms): 274 to 1,537 s each on 16 vCPUs (AMD EPYC, Intel Xeon).", "a crystal's single points in VASP, in r²SCAN+rVV10, r²SCAN, PBEsol and the LDA, with Bader's charges by critic2 (12 atoms): 179 s on 16 vCPUs (AMD EPYC).", "a film's HSE06 single point in VASP, after one in r²SCAN+rVV10 (48 atoms): 6,818 s on 32 vCPUs (AMD EPYC).", "a crystal's HSE06 single point in VASP, after one in r²SCAN+rVV10 (12 atoms): 1,353 s on 32 vCPUs (Intel Xeon).", "a molecule's r²SCAN+rVV10 relaxation in VASP, and its single points in the other functionals (3 atoms): 457 s on 16 vCPUs (AMD EPYC)."]}